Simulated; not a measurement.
{"formula": "Yb2Cr2C3", "space_group": "C2/m", "property": "orbital make-up of the electronic states", "method": {"name": "r²SCAN, with Löwdin's projections of the states", "program": "our DFT code", "known_error": "In our tests on 61 crystals, our DFT code and VASP agreed within 0.05 eV on a centre and 1 point on a share nine times in ten, but another choice of orbitals often changes a share by 10 to 60% of itself, and typically moves a centre by 0.1 eV, or by 0.3 for an early metal's d and 0.7 for a metal's p."}, "notes": ["Our DFT code projects the states on free atoms' orbitals, made orthogonal by Löwdin's method, and our own script averages over energy, so counts and shares are approximate.", "A shell's centre is the mean energy of the middle 80% of its filled states, over all its element's atoms, and its marks are the means around their 10% and 90% points. Its count includes its share of the bonds, so a formally empty shell has one too.", "Energies are from the Fermi level, and states are counted down to −12 eV, or −17 for Yb 5d, Cr 3d and C 2p. A shell may have gaps between its marks, so its centre is a mean and needn't be a level. Weight in a distant band can pull a mark far out, and the centre too.", "Densities of states are of both spins, and are converged to about 5%, except beside narrow peaks and in dips. Those at the Fermi level are averaged over about 0.1 eV, so beside a steep edge they take in its tail.", "The rest of the states lies in shells that aren't named, such as most elements' outer s, or in no orbital, as between the atoms. Most metals' empty p shells aren't projected on, so their neighbours' counts and shares take in part of that weight.", "The d shell of Yb is wide enough to take in part of the neighbours' states, so its weight in the filled states and at the Fermi level can be too high.", "These states are calculated without spin–orbit coupling, which would split Yb 4f.", "The remaining notes are on the crystal's structure and ground state.", "r²SCAN binds trivalent Yb too weakly, by about 0.6 eV for each Yb atom beyond its usual error, and divalent YbCl₂ by 0.4, in our tests against measurement. It also puts Yb's filled 4f levels too high, which narrows the gap of a compound of divalent Yb or closes it.", "r²SCAN can give a metal moments that are too large, or that the real one lacks, and can choose the wrong order."], "caution": "The crystal's structure or ground state is in some doubt; see the notes after the results.", "values": {"filled_shells": {"Yb 5d": {"electrons_per_atom": 1.7, "centre_eV": null, "lower_mark_eV": null, "upper_mark_eV": -0.7}, "Yb 4f": {"electrons_per_atom": 13.6, "centre_eV": -0.43, "lower_mark_eV": -0.6, "upper_mark_eV": -0.3}, "Cr 3d": {"electrons_per_atom": 5.0, "centre_eV": -2.89, "lower_mark_eV": null, "upper_mark_eV": -0.5}, "C 2p": {"electrons_per_atom": 3.2, "centre_eV": -3.59, "lower_mark_eV": -5.0, "upper_mark_eV": -2.1}}, "states_at_the_fermi_level_per_eV_per_atom": 0.51, "mean_states_per_eV_per_atom_in_ranges_from_the_fermi_level": {"−1.5 to 0 eV": 3.0, "−0.3 to 0 eV": 1.38, "0 to 0.3 eV": 0.68, "0 to 1.5 eV": 0.6}, "shares_at_the_fermi_level_percent": {"Cr 3d": 46, "Yb 4f": 31, "Yb 5d": 14, "C 2p": 7, "the rest": 3}, "states_at_the_fermi_level_per_eV_per_atom_of_its_element": {"Yb 5d": 0.24, "Yb 4f": 0.55, "Cr 3d": 0.82, "C 2p": 0.08}}, "structure": {"cell": {"a": 10.198, "b": 3.473, "c": 5.482, "beta": 106.07}, "sites": [["Yb", "4i", 0.3975, 0, 0.6854], ["Cr", "4i", 0.1579, 0, 0.8957], ["C", "2a", 0, 0, 0], ["C", "4i", 0.3016, 0, 0.2229]], "relaxed_in": "r²SCAN", "starting_structure": "a calculated one from the Materials Project"}, "ground_state": {"method": "r²SCAN", "program": "our DFT code", "energy_above_hull_meV_per_atom": 0, "magnetic_order": "antiferromagnetic", "kind_of_order_is_decided_in_this_method": false}, "notes_on_the_results": {"notes": ["Part of Yb 5d lies far down, among the s bands, which pull its lower mark down to −11.1 eV, and can pull its centre too, which comes out at −4.36 eV, so neither is given as a value.", "Part of Cr 3d lies far down, among the s bands, which pull its lower mark down to −6.7 eV, so that isn't given as a value.", "Within 1.5 eV of the Fermi level the density of states, per eV and atom and averaged over about 0.1 eV, is highest (13.72) at −0.45 eV. It stays above half of that from −0.58 to −0.28 eV. Within 1.5 eV of the Fermi level it is lowest (0.26) at −1.35 eV.", "The remaining notes are on the crystal's structure and ground state.", "The magnetic order is undecided, since the lowest states are too close to rank with confidence.", "Spin–orbit coupling takes the ground state's density of states at the Fermi level from 0.51 to 0.94 per eV per atom. So large a change may come from a sharp peak, and is then unreliable."]}, "run_times": {"this_property": ["Our DFT code, r²SCAN single point with density of states (14 atoms, 11×11×11 k-mesh, 20×20×20 k-mesh for the density of states, spin-polarised): 6.1 min on 16 vCPUs (AMD EPYC)."]}}